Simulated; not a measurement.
{"formula": "Ba2AlTiTe5", "space_group": "Cmc2_1", "property": "refractive index and optical absorption", "method": {"name": "r²SCAN+rVV10 by independent particles, moved to HSE06's gap, without excitons, local fields, phonons or spin–orbit coupling", "program": "dft", "known_error": "We have no test on magnets, and in our tests on 54 other crystals with direct gaps over 1.2 eV, it missed the refractive index measured below the gap by 3% on average."}, "notes": ["HSE06 can hold up moments and open a false gap in a compound that is really a metal, as many with one d electron or a mixed valence are.", "The onsets share the error of HSE06's gap. In our tests on 44 magnetic insulators of 3d metals, HSE06 missed the measured gap, mostly an edge of absorption, by 0.7 eV on average, and was usually too wide.", "Coordinates of k are in the reciprocal axes of the conventional cell.", "The remaining notes are on the crystal's structure and ground state.", "Without a U, the gap in r²SCAN+rVV10 of a compound with moments on an open d shell can be several times too narrow.", "r²SCAN+rVV10 can choose the wrong magnetic order, or give one to a crystal that really has none."], "caution": "Some of these results are doubtful; see the notes after them.", "structure": {"cell": {"a": 4.408, "b": 19.796, "c": 13.879}, "sites": [["Ba", "4a", 0, 0.1234, 0], ["Ba", "4a", 0, 0.1317, 0.3783], ["Al", "4a", 0, 0.4353, 0.2586], ["Ti", "4a", 0, 0.209, 0.6674], ["Te", "4a", 0, 0.0531, 0.6499], ["Te", "4a", 0, 0.2952, 0.0389], ["Te", "4a", 0, 0.3073, 0.3113], ["Te", "4a", 0, 0.3462, 0.6866], ["Te", "4a", 0, 0.5005, 0.4182]], "relaxed_in": "r²SCAN+rVV10", "starting_structure": "a calculated one from the Alexandria database"}, "values": {"refractive_index_at_long_wavelengths": 2.67, "electronic_permittivity": 7.14, "refractive_index_at_589_nm": 2.89, "refractive_index_at_589_nm_by_polarisation": {"along a": 2.81, "along b": 2.99, "along c": 2.88}, "birefringence_at_long_wavelengths": 0.116, "birefringence_at_589_nm": 0.178, "abbe_number": null, "onset_of_direct_absorption_at_1_per_μm_eV": 1.72, "onset_above_band_gap_eV": 0.02, "onset_of_direct_absorption_at_10_per_μm_eV": 2.51, "direct_absorption_at_589_nm_per_μm": 2.8, "efficiency_of_an_ideal_solar_cell_0.5_μm_thick_by_direct_absorption_percent": 25.7}, "ground_state": {"method": "r²SCAN+rVV10", "program": "dft", "energy_above_hull_meV_per_atom": 35, "magnetic_order": "ferromagnetic", "kind_of_order_is_decided_in_this_method": false}, "notes_on_the_results": {"notes": ["Every transition is moved up by 0.94 eV, which makes the least direct gap 1.70 eV, as in HSE06. That is also its band gap.", "The transition across r²SCAN+rVV10's least direct gap, at a point near k = (0.25, 0, 0), is weak: its Kane energy 2|p|²/m is 0.01 eV, as a mean over polarisations (0.00 along a, 0.03 along b and 0.00 along c). The first transition at that point whose mean Kane energy is 1 eV or more lies 1.60 eV higher.", "The polarisations' onsets lie close together: their spread, from where one reaches 1 per μm to where all do, is 0.02 eV.", "Up to 9 eV, the mean ε₂, smoothed by 0.1 eV, has peaks of 0.88 at 2.0 eV and 11 at 5.9 eV.", "Light of 589 nm lies above the direct gap, so the index there is the real part of a complex one, which we haven't tested and which can change fast with the wavelength. The mean index rises by 0.2478 from 656 to 486 nm, for an Abbe number of 7.6, which doesn't count, since the crystal absorbs at or near those wavelengths.", "Sunlight (AM1.5G) offers 22.4 mA/cm² above the band gap of 1.70 eV, of which a film 500 nm thick on a mirror, with no reflection at its front, absorbs 19.9. With only the radiative loss of a perfect absorber with that gap, a film's efficiency would be 25.7%. That is as uncertain as the absorption near the edge.", "The shift exceeds the gap that it corrects, so the strength of the absorption near the edge is uncertain. Where that absorption is strong, the index is uncertain too, even at long wavelengths. In a magnet one shift for all transitions is crude, and those within an ion's own shell, which colour many such crystals, are missing. If p, d or f levels of Te form a band edge, spin–orbit coupling mixes them, which can brighten a weak or forbidden transition, though not one that parity forbids.", "The remaining notes are on the crystal's structure and ground state.", "The magnetic order is undecided, since the lowest states are too close to rank with confidence."]}, "run_times": {"this_property": ["HSE06 single point with band energies (18 atoms, 20 k-points, bands at 7 k-points, spin-polarised): 1.9 min on 32 vCPUs (AMD EPYC).", "r²SCAN+rVV10 single point with independent-particle optics (18 atoms, 80 k-points, 250 bands, k·p interpolation between the k-points, spin-polarised): 2.5 min on 16 vCPUs (AMD EPYC).", "r²SCAN+rVV10 single point with independent-particle optics (18 atoms, 80 k-points, 1 k-point for the optics, 60 empty bands, spin-polarised): 2.8 min on 16 vCPUs (AMD EPYC).", "Together these used 2.4 vCPU-hours."]}}